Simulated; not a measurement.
{"formula": "KBaPO4", "space_group": "Pnma", "property": "phonon spectrum", "method": {"name": "harmonic phonons by finite displacements in r²SCAN", "program": "The DFT code for the forces and phonopy 4.13 for the interpolation, with our own scripts for the force constants and sums", "known_error": "In our tests of r²SCAN on insulators without moments, the highest optical frequency at Γ, without any longitudinal shift, was typically 1.3% from the measured one (91 crystals) and the entropy at 298 K 1.2% (62), with nine in ten within about 6 and 4%, but one soft polar mode was 30% too low."}, "notes": ["The force constants are from frozen waves at 8 distinct wavevectors, on a superlattice that is at least 11 Å across.", "The LO–TO splitting is from Born charges and ε∞ found by perturbation theory with r²SCAN.", "The optical frequencies at Γ are without the shift of the longitudinal modes.", "The sums over the modes are given whether or not the crystal survives to each temperature, and leave out anharmonicity and thermal expansion.", "An instability between the calculated wavevectors could be missed, as could a weak one to a uniform strain.", "The Debye temperature is that of a Debye spectrum with the same mean frequency, and can lie far from the usual one, which rests on the sound waves.", "The dispersion's lines are in the reciprocal axes of the conventional cell, and run from Γ up to the wave that doubles the primitive cell. A point with * is interpolated, which is least sure for the lowest branches, and can make a real mode imaginary. At ζ = 0 the longitudinal modes have their shift for that direction.", "Wavevectors q are in the reciprocal axes of the conventional cell.", "The remaining notes are on the crystal's structure and ground state.", "The gap in r²SCAN is typically 20 to 30% too narrow, by our tests."], "values": {"has_imaginary_modes": false, "highest_frequency_cm-1": 1100, "optical_frequencies_at_gamma_cm-1": [62, 68, 68, 72, 82, 82, 91, 92, 94, 103, 104, 105, 109, 111, 114, 119, 119, 125, 125, 126, 128, 136, 136, 142, 146, 148, 148, 153, 158, 158, 162, 166, 167, 168, 170, 170, 173, 176, 178, 180, 181, 184, 185, 202, 211, 397, 400, 402, 407, 409, 411, 415, 428, 550, 553, 553, 555, 557, 557, 560, 561, 563, 563, 567, 578, 928, 928, 928, 928, 994, 1000, 1000, 1006, 1015, 1017, 1018, 1018, 1020, 1021, 1050, 1078], "highest_longitudinal_frequency_at_gamma_cm-1": 1099, "frequencies_at_zone_boundary_cm-1": {"q = (0, 0, 1/2)": [41, 41, 44, 44, 73, 73, 78, 78, 89, 89, 94, 94, 102, 102, 103, 103, 115, 115, 115, 115, 120, 120, 127, 127, 138, 138, 145, 145, 148, 148, 155, 155, 161, 161, 170, 170, 172, 172, 175, 175, 177, 177, 180, 180, 185, 185, 239, 239, 398, 398, 406, 406, 409, 409, 421, 421, 553, 553, 556, 556, 556, 556, 562, 562, 562, 562, 576, 576, 928, 928, 928, 928, 997, 997, 1009, 1009, 1016, 1016, 1018, 1018, 1036, 1036, 1083, 1083], "q = (1/2, 0, 0)": [53, 53, 57, 57, 70, 70, 78, 78, 89, 89, 96, 96, 97, 97, 103, 103, 114, 114, 115, 115, 121, 121, 128, 128, 145, 145, 146, 146, 147, 147, 153, 153, 161, 161, 166, 166, 168, 168, 172, 172, 176, 176, 184, 184, 188, 188, 233, 233, 402, 402, 406, 406, 406, 406, 424, 424, 552, 552, 553, 553, 558, 558, 560, 560, 569, 569, 574, 574, 927, 927, 929, 929, 998, 998, 1012, 1012, 1017, 1017, 1018, 1018, 1045, 1045, 1060, 1060], "q = (0, 1/2, 1/2)": [62, 62, 68, 68, 74, 74, 89, 89, 92, 92, 95, 95, 101, 101, 110, 110, 114, 114, 122, 122, 130, 130, 133, 133, 140, 140, 145, 145, 152, 152, 158, 158, 159, 159, 160, 160, 178, 178, 182, 182, 184, 184, 188, 188, 198, 198, 202, 202, 400, 400, 402, 402, 420, 420, 420, 420, 548, 548, 556, 556, 562, 562, 562, 562, 570, 570, 573, 573, 927, 927, 927, 927, 995, 995, 1001, 1001, 1008, 1008, 1020, 1020, 1036, 1036, 1095, 1095], "q = (1/2, 0, 1/2)": [62, 62, 63, 63, 64, 64, 64, 64, 92, 92, 97, 97, 103, 103, 113, 113, 115, 115, 117, 117, 126, 126, 127, 127, 136, 136, 138, 138, 147, 147, 152, 152, 158, 158, 166, 166, 168, 168, 172, 172, 174, 174, 184, 184, 211, 211, 214, 214, 403, 403, 405, 405, 409, 409, 424, 424, 553, 553, 554, 554, 558, 558, 560, 560, 567, 567, 574, 574, 927, 927, 929, 929, 1000, 1000, 1009, 1009, 1017, 1017, 1018, 1018, 1048, 1048, 1060, 1060], "q = (1/2, 1/2, 0)": [65, 65, 65, 65, 84, 84, 84, 84, 99, 99, 99, 99, 106, 106, 106, 106, 122, 122, 122, 122, 139, 139, 139, 139, 141, 141, 141, 141, 148, 148, 148, 148, 168, 168, 168, 168, 173, 173, 173, 173, 183, 183, 183, 183, 199, 199, 199, 199, 405, 405, 405, 405, 419, 419, 419, 419, 551, 551, 551, 551, 558, 558, 558, 558, 573, 573, 573, 573, 927, 927, 927, 927, 998, 998, 998, 998, 1017, 1017, 1017, 1017, 1062, 1062, 1062, 1062], "q = (0, 1/2, 0)": [66, 66, 67, 67, 81, 81, 86, 86, 87, 87, 99, 99, 103, 103, 106, 106, 119, 119, 124, 124, 129, 129, 134, 134, 141, 141, 142, 142, 148, 148, 153, 153, 161, 161, 167, 167, 175, 175, 180, 180, 187, 187, 188, 188, 193, 193, 204, 204, 399, 399, 404, 404, 416, 416, 423, 423, 550, 550, 555, 555, 559, 559, 563, 563, 569, 569, 574, 574, 927, 927, 927, 927, 998, 998, 1000, 1000, 1006, 1006, 1021, 1021, 1036, 1036, 1094, 1094], "q = (1/2, 1/2, 1/2)": [67, 67, 67, 67, 81, 81, 81, 81, 96, 96, 96, 96, 106, 106, 106, 106, 122, 122, 122, 122, 134, 134, 134, 134, 146, 146, 146, 146, 149, 149, 149, 149, 163, 163, 163, 163, 175, 175, 175, 175, 187, 187, 187, 187, 198, 198, 198, 198, 405, 405, 405, 405, 419, 419, 419, 419, 552, 552, 552, 552, 558, 558, 558, 558, 573, 573, 573, 573, 927, 927, 927, 927, 998, 998, 998, 998, 1015, 1015, 1015, 1015, 1064, 1064, 1064, 1064]}, "dispersion_cm-1": {"(ζ, 0, 0)": {"ζ = 0": [0, 0, 0, 62, 68, 68, 72, 81, 82, 92, 93, 94, 104, 105, 105, 109, 111, 114, 119, 119, 125, 125, 126, 129, 136, 136, 142, 146, 148, 148, 153, 158, 162, 166, 167, 168, 170, 170, 173, 176, 178, 180, 181, 183, 184, 202, 204, 253, 397, 399, 402, 407, 409, 411, 415, 428, 550, 553, 555, 557, 557, 560, 561, 563, 563, 567, 576, 578, 928, 928, 928, 928, 994, 1000, 1006, 1015, 1017, 1018, 1018, 1020, 1021, 1050, 1061, 1080], "ζ = 1/4*": [30, 31, 49, 63, 68, 69, 74, 76, 79, 91, 92, 95, 101, 101, 107, 110, 111, 114, 117, 122, 123, 124, 124, 137, 137, 139, 140, 146, 147, 149, 151, 156, 158, 167, 167, 167, 168, 170, 171, 173, 176, 177, 179, 185, 188, 198, 215, 248, 399, 401, 403, 406, 409, 412, 415, 428, 550, 553, 554, 556, 557, 558, 560, 562, 565, 569, 576, 576, 927, 928, 929, 929, 995, 1000, 1006, 1016, 1017, 1018, 1018, 1018, 1030, 1053, 1057, 1072], "ζ = 1/2": [53, 53, 57, 57, 70, 70, 78, 78, 89, 89, 96, 96, 97, 97, 103, 103, 114, 114, 115, 115, 121, 121, 128, 128, 145, 145, 146, 146, 147, 147, 153, 153, 161, 161, 166, 166, 168, 168, 172, 172, 176, 176, 184, 184, 188, 188, 233, 233, 402, 402, 406, 406, 406, 406, 424, 424, 552, 552, 553, 553, 558, 558, 560, 560, 569, 569, 574, 574, 927, 927, 929, 929, 998, 998, 1012, 1012, 1017, 1017, 1018, 1018, 1045, 1045, 1060, 1060]}, "(0, ζ, 0)": {"ζ = 0": [0, 0, 0, 62, 68, 68, 72, 81, 82, 91, 92, 94, 103, 105, 109, 111, 114, 119, 119, 119, 125, 126, 127, 128, 136, 136, 142, 146, 148, 148, 155, 158, 158, 162, 166, 167, 170, 170, 173, 176, 178, 180, 181, 183, 185, 202, 211, 249, 397, 400, 402, 407, 409, 411, 415, 428, 550, 553, 553, 555, 557, 560, 561, 563, 563, 567, 570, 578, 928, 928, 928, 928, 994, 1000, 1000, 1006, 1017, 1018, 1018, 1020, 1021, 1050, 1078, 1099], "ζ = 1/4*": [40, 42, 59, 71, 73, 74, 77, 85, 87, 91, 94, 97, 103, 105, 109, 109, 115, 117, 119, 121, 125, 131, 132, 137, 137, 143, 144, 148, 149, 152, 152, 157, 158, 160, 166, 170, 171, 171, 172, 176, 180, 182, 184, 185, 187, 196, 200, 236, 398, 403, 403, 408, 409, 414, 414, 427, 549, 550, 553, 554, 557, 559, 564, 568, 569, 569, 570, 573, 927, 927, 928, 928, 994, 999, 1001, 1003, 1013, 1015, 1015, 1027, 1030, 1039, 1082, 1100], "ζ = 1/2": [66, 66, 67, 67, 81, 81, 86, 86, 87, 87, 99, 99, 103, 103, 106, 106, 119, 119, 124, 124, 129, 129, 134, 134, 141, 141, 142, 142, 148, 148, 153, 153, 161, 161, 167, 167, 175, 175, 180, 180, 187, 187, 188, 188, 193, 193, 204, 204, 399, 399, 404, 404, 416, 416, 423, 423, 550, 550, 555, 555, 559, 559, 563, 563, 569, 569, 574, 574, 927, 927, 927, 927, 998, 998, 1000, 1000, 1006, 1006, 1021, 1021, 1036, 1036, 1094, 1094]}, "(0, 0, ζ)": {"ζ = 0": [0, 0, 0, 62, 68, 68, 72, 82, 83, 91, 92, 94, 103, 104, 105, 109, 111, 114, 119, 119, 125, 125, 126, 128, 136, 136, 146, 148, 148, 148, 153, 158, 159, 166, 167, 168, 170, 170, 173, 176, 178, 179, 180, 181, 185, 202, 211, 254, 397, 399, 402, 407, 409, 411, 415, 428, 553, 553, 555, 556, 557, 557, 560, 563, 563, 567, 569, 578, 928, 928, 928, 929, 994, 1000, 1006, 1015, 1016, 1017, 1018, 1018, 1020, 1050, 1078, 1086], "ζ = 1/4*": [22, 24, 40, 56, 61, 72, 72, 81, 87, 88, 95, 96, 101, 104, 108, 108, 110, 114, 114, 120, 120, 125, 127, 130, 132, 140, 144, 147, 148, 150, 150, 157, 161, 165, 167, 169, 172, 173, 173, 174, 176, 176, 180, 181, 183, 196, 223, 250, 397, 399, 403, 408, 408, 410, 417, 426, 553, 553, 555, 556, 556, 556, 561, 563, 563, 563, 573, 578, 928, 928, 928, 929, 995, 999, 1007, 1012, 1016, 1017, 1018, 1018, 1026, 1046, 1080, 1085], "ζ = 1/2": [41, 41, 44, 44, 73, 73, 78, 78, 89, 89, 94, 94, 102, 102, 103, 103, 115, 115, 115, 115, 120, 120, 127, 127, 138, 138, 145, 145, 148, 148, 155, 155, 161, 161, 170, 170, 172, 172, 175, 175, 177, 177, 180, 180, 185, 185, 239, 239, 398, 398, 406, 406, 409, 409, 421, 421, 553, 553, 556, 556, 556, 556, 562, 562, 562, 562, 576, 576, 928, 928, 928, 928, 997, 997, 1009, 1009, 1016, 1016, 1018, 1018, 1036, 1036, 1083, 1083]}}, "density_of_states": {"bin_width_cm-1": 100, "percent_of_modes": [14, 41, 2, 1, 9, 14, 0, 0, 0, 7, 12]}, "mean_frequency_cm-1": 386, "mean_frequency_by_element_cm-1": {"K": 122, "Ba": 106, "P": 634, "O": 460}, "debye_temperature_of_the_mean_frequency_K": 741, "widest_gap_cm-1": 349, "branch_groups": [{"branches": 48, "range_cm-1": [0, 254], "kinetic_energy_percent": {"O": 42, "Ba": 25, "K": 25}}, {"branches": 8, "range_cm-1": [397, 428], "kinetic_energy_percent": {"O": 99}}, {"branches": 12, "range_cm-1": [546, 578], "kinetic_energy_percent": {"O": 77, "P": 23}}, {"branches": 4, "range_cm-1": [927, 929], "kinetic_energy_percent": {"O": 99}}, {"branches": 12, "range_cm-1": [993, 1100], "kinetic_energy_percent": {"O": 56, "P": 44}}], "zero_point_energy_meV_per_atom": 71.8, "vibrational_free_energy_meV_per_atom": {"50 K": 71, "100 K": 69, "200 K": 55, "298 K": 34, "600 K": -65, "1000 K": -250}, "vibrational_entropy_J_per_K_mol_atoms": {"50 K": 2.5, "100 K": 8.1, "200 K": 17.2, "298 K": 24.0, "600 K": 38.3, "1000 K": 50.2}, "isochoric_heat_capacity_J_per_K_mol_atoms": {"50 K": 5.3, "100 K": 10.8, "200 K": 15.6, "298 K": 18.4, "600 K": 22.4, "1000 K": 23.9}, "isochoric_specific_heat_at_298_K_J_per_g_K": 0.474, "mean_on_site_force_constant_N_per_m": {"K": 38, "Ba": 111, "P": 998, "O": 299}, "rms_displacement_along_one_axis_at_298_K_Å": {"K": 0.13, "Ba": 0.09, "P": 0.081, "O": 0.114}, "rms_displacement_along_one_axis_at_0_K_Å": {"K": 0.062, "Ba": 0.037, "P": 0.043, "O": 0.065}, "rms_displacement_by_axis_at_298_K_Å": {"K": {"a": 0.145, "b": 0.113, "c": 0.128}, "Ba": {"a": 0.082, "b": 0.1, "c": 0.087}, "P": {"a": 0.085, "b": 0.079, "c": 0.079}, "O": {"a": 0.113, "b": 0.116, "c": 0.114}}}, "structure": {"cell": {"a": 7.713, "b": 5.661, "c": 10.004}, "sites": [["K", "4c", 0.1606, 0.25, 0.0853], ["Ba", "4c", 0.4902, 0.25, 0.8062], ["P", "4c", 0.2362, 0.25, 0.4178], ["O", "4c", 0.0354, 0.25, 0.4152], ["O", "4c", 0.3016, 0.25, 0.5645], ["O", "8d", 0.1966, 0.5261, 0.8467]], "relaxed_in": "r²SCAN", "starting_structure": "a measured one from the Crystallography Open Database"}, "ground_state": {"method": "r²SCAN", "program": "dft", "energy_above_hull_meV_per_atom": 0, "magnetic_order": "none"}, "notes_on_the_results": {"notes": ["The zone's boundary is listed only where a wave doubles the cell. The softest mode there has 52% of its kinetic energy on Ba, 25% on O, 12% on K and 10% on P, and moves the atoms mostly along b. O moves furthest."]}, "run_times": {"this_property": ["r²SCAN single point (28 atoms, 32 k-points): 23 s on 4 vCPUs (AMD EPYC).", "r²SCAN single point, 109 runs: from 7 s (28 atoms, 32 k-points) to 33 s (56 atoms, 16 k-points) on 16 vCPUs, summing to 31 min.", "r²SCAN DFPT permittivity and Born charges with their ground state (28 atoms, 24 k-points, further k-points of its own for the field's response): 83 s on 4 vCPUs (Intel Xeon).", "phonopy, phonon spectrum and thermal properties from given force constants (28 atoms): 5 s on 4 vCPUs (AMD EPYC).", "phonopy, phonon density of states from given force constants (28 atoms): 3 s on 4 vCPUs (AMD EPYC).", "phonopy, phonon dispersion from given force constants (28 atoms): 2 s on 4 vCPUs (AMD EPYC).", "Together these used 8.4 vCPU-hours."]}}